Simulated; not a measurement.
{"formula": "C12H18N2Zn", "space_group": "P-1", "property": "effective masses", "method": {"name": "r²SCAN+rVV10 without spin–orbit coupling or phonons, as the bare bands' conductivity masses, averaged over each edge's carriers at 300 K", "program": "The DFT code and BoltzTraP2 26.3.1"}, "notes": ["A carrier's mass is the harmonic mean over directions.", "The distance to the next band is the least at one k-point, among the states within 0.1 eV of the edge.", "Coordinates of k are in the reciprocal axes of the conventional cell.", "The remaining notes are on the crystal's structure and ground state.", "In a crystal of molecules, the gap in r²SCAN+rVV10 was typically 35 to 45% narrower than by G₀W₀ in our tests."], "structure": {"cell": {"a": 8.236, "b": 8.63, "c": 9.144, "alpha": 105.19, "beta": 103.45, "gamma": 105.27}, "sites": [["N", "2i", 0.1829, 0.0558, 0.3198], ["N", "2i", 0.1886, 0.9971, 0.5996], ["H", "2i", 0.0067, 0.5915, 0.8162], ["H", "2i", 0.0861, 0.1232, 0.1187], ["H", "2i", 0.1007, 0.5928, 0.1462], ["H", "2i", 0.0796, 0.4059, 0.503], ["H", "2i", 0.1572, 0.5867, 0.3436], ["H", "2i", 0.1468, 0.8986, 0.7834], ["H", "2i", 0.2, 0.389, 0.9849], ["H", "2i", 0.2232, -0.0018, 0.0968], ["H", "2i", 0.2156, 0.5935, 0.6676], ["H", "2i", 0.3002, 0.578, 0.9504], ["H", "2i", 0.2937, 0.4215, 0.6145], ["H", "2i", 0.3299, 0.3789, 0.2723], ["H", "2i", 0.358, 0.3948, 0.883], ["H", "2i", 0.3825, 0.7629, 0.2513], ["H", "2i", 0.449, 0.2748, 0.1697], ["H", "2i", 0.4253, 0.8002, 0.6026], ["H", "2i", 0.4955, 0.0865, 0.9452], ["H", "2i", 0.4639, 0.6206, 0.4934], ["Zn", "2i", 0.0073, 0.8723, 0.3605], ["C", "2i", 0.047, 0.5501, 0.2332], ["C", "2i", 0.099, 0.3795, 0.738], ["C", "2i", 0.1753, 0.4526, 0.6237], ["C", "2i", 0.2051, 0.1038, 0.1813], ["C", "2i", 0.2469, 0.437, 0.8972], ["C", "2i", 0.2412, 0.9782, 0.7452], ["C", "2i", 0.3281, 0.137, 0.4419], ["C", "2i", 0.3398, 0.1047, 0.5879], ["C", "2i", 0.3708, 0.2666, 0.2502], ["C", "2i", 0.4205, 0.0737, 0.8264], ["C", "2i", 0.4719, 0.2563, 0.4092], ["C", "2i", 0.4838, 0.1543, 0.7258]], "relaxed_in": "r²SCAN+rVV10", "starting_structure": "a measured one from the Crystallography Open Database"}, "values": {"electron_mass_mₑ": 7.6, "electron_masses_by_direction_mₑ": {"at 3° from a": 3.7, "at 14° from b": 12, "at 4° from the normal to the ab plane": 26}, "electron_density_of_states_mass_mₑ": 8.2, "effective_density_of_conduction_states_at_300_K_per_cm3": 5.9e+20, "conduction_bottom_at": "near k = (0.43, 0.27, −0.56)", "distance_to_the_next_conduction_band_eV": 0.13, "hole_mass_mₑ": 5.3, "hole_masses_by_direction_mₑ": {"at 4° from the normal to the ac plane": 3.2, "at 2° from [101]": 4.9, "at 6° from [10−1]": 22}, "hole_density_of_states_mass_mₑ": 6.5, "effective_density_of_valence_states_at_300_K_per_cm3": 4.2e+20, "valence_top_at": "near k = (0.26, −0.62, 0.27)", "distance_to_the_next_valence_band_eV": 0.06}, "ground_state": {"method": "r²SCAN+rVV10", "program": "dft", "energy_above_hull_meV_per_atom": 135, "magnetic_order": "none"}, "notes_on_the_results": {"notes": ["The remaining notes are on the crystal's structure and ground state.", "Its volume ends 5% smaller than in the measured structure from which it began. The calculation leaves out thermal and zero-point expansion."], "on_the_method": {"known_error": "We have no test on crystals of molecules or on bands as narrow as its electrons' and holes', whose masses depend strongly on the functional, and whose real carriers often hop as small polarons."}}, "run_times": {"this_property": ["r²SCAN+rVV10 single point with band energies, 6 runs (66 atoms, 3×3×3 k-mesh): from 7 s (bands at 2 k-points) to 2.7 min (bands at 320 k-points) on 16 vCPUs, summing to 5.5 min.", "BoltzTraP2, band interpolation and Boltzmann transport (66 atoms, 4 bands, 314 irreducible k-points): 4 s on 4 vCPUs (AMD EPYC).", "Together these used 89 vCPU-minutes."]}}